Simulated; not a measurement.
{"formula": "Mg3IrAg2", "space_group": "Cmmm", "property": "optical response and colour of a metal", "method": {"name": "r²SCAN", "program": "dft", "known_error": "In our tests on 21 metals, its reflectance near 633 nm missed the measured one by 4 percentage points in the median, but by 19 to 28 in copper, TiN and AuAl₂, and in an earlier test by 38 in VN."}, "notes": ["The spectrum is that of independent particles, without local fields or spin–orbit coupling. The free electrons' damping isn't calculated, but taken as 0.1 eV. The transitions between bands are smeared by 0.1 eV, and their lifetimes, which would smooth peaks and dips, are left out.", "A reflectance is a flat surface's at normal incidence, and the colour is that of its mirror reflection in daylight. They and ε are means over polarisations. The film is free-standing and has that mean ε, and the sunlight is AM1.5G. The sphere is far smaller than the wavelength, and a value for a range is a mean over photon energy. The dip is the lowest clear local minimum from 390 to 750 nm, and its place is only rough.", "r²SCAN puts the filled d bands of Ag too high, so any transitions from them begin too low, in a true metal by some tenths of an eV.", "The lowest plasmon is taken as the first energy at which ε₁ rises through zero with an ε₂ under 2, or under 5 if that zero is sharp."], "structure": {"cell": {"a": 4.469, "b": 13.427, "c": 6.713}, "sites": [["Mg", "4k", 0, 0, 0.2356], ["Mg", "8n", 0, 0.3276, 0.2292], ["Ir", "4i", 0, 0.1634, 0], ["Ag", "2b", 0.5, 0, 0], ["Ag", "2c", 0.5, 0, 0.5], ["Ag", "4j", 0, 0.1638, 0.5]], "relaxed_in": "r²SCAN", "starting_structure": "a calculated one from the Alexandria database"}, "values": {"unscreened_plasma_energy_of_free_electrons_eV": 5.54, "least_unscreened_plasma_energy_over_polarisations_eV": 5.37, "polarisation_of_plasmon_and_onset": "none, as they are those of the mean ε", "lowest_plasmon_eV": null, "interband_onset_eV": null, "reflectance_percent": {"450 nm": 57, "550 nm": 62, "633 nm": 71, "650 nm": 72}, "permittivity_at_633_nm": {"ε1": -12, "ε2": 11}, "dip_in_reflectance": {"wavelength_nm": 420, "reflectance_percent": 56}, "interband_ε2": {"0.5 eV": 117, "0.75 eV": 55, "1 eV": 36, "1.25 eV": 25, "1.5 eV": 16, "2 eV": 11, "3 eV": 10, "5 eV": 3.1}, "plasmonic_quality_−ε1/ε2_at_633_nm": 1.1, "colour_CIELAB": {"L*": 83, "a*": 5, "b*": 6, "C*": 7}, "sunlight_absorbed_by_an_opaque_piece_percent": 27, "daylight_through_a_10_nm_film_percent": 35, "width_of_hyperbolic_range_eV": 0.0, "absorption_of_a_small_sphere_in_water_um2_per_um3": {"400 to 700 nm": 22, "700 to 1350 nm": 3.2}, "mean_interband_ε2_from_800_to_2500_nm": 42}, "ground_state": {"method": "r²SCAN", "program": "dft", "energy_above_hull_meV_per_atom": 14, "magnetic_order": "none"}, "notes_on_the_results": {"notes": ["The free electrons' plasma energy is 5.54 eV (5.6 along a, 5.4 along b and 5.7 along c). The mean ε₁ first rises through zero at 8.51 eV, but with an ε₂ of 2.2 that is too damped to count as a plasmon. With such a loss a zero counts only if its width is under a fifth of its energy, and this one's width is more than that energy. The mean ε has no plasmon up to 23 eV.", "Up to 8 eV, the mean ε₂ of the transitions between bands has a local peak of 3.9 at 5.6 eV. It is already over 1 at 0.3 eV, the lowest energy that is looked at, so no onset is given.", "At 633 nm, depending on the polarisation, it reflects 69% along a, 71% along b and 73% along c, a contrast of 4 points.", "Between 0.5 and 5 eV, a small sphere of it in water absorbs with its most prominent peak at 4.47 eV, where its cross-section for each volume is 138 μm² per μm³ and ε is −2.5 + 3.1i for the polarisation that absorbs most. The sphere's plasmon needs ε₁ near −3.5 and a small ε₂."]}, "run_times": {"this_property": ["r²SCAN single point with independent-particle optics (12 atoms, 320 k-points, 80-point k-mesh for the optics, 158 bands, k·p interpolation between the k-points): 1.8 min on 4 vCPUs (AMD EPYC)."]}}